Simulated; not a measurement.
{"formula": "CoPd3Cu2", "space_group": "P4/mmm", "property": "plasma frequency and Fermi velocity", "method": {"name": "r²SCAN", "program": "The DFT code and BoltzTraP2 26.3.1", "known_error": "In our tests on 28 metals, its plasma frequencies missed the measured ones by 13% in the median and were mostly too high, most of all in the magnets Fe and FeSn, at 1.7 and 2.6 times the measured."}, "notes": ["BoltzTraP2 interpolated the bands from 884 irreducible k-points. The sums over the Fermi surface are at 300 K, without spin–orbit coupling. The plasma frequency is Drude's, unscreened. All electrons are taken to have one mean free path λ, which isn't calculated. Correlations that make electrons heavier are left out.", "These are the figures of the magnetic order that is given, and can change much with that order.", "The remaining notes are on the crystal's structure and ground state.", "r²SCAN puts the magnetic metals Cr, Fe and Co too low in energy beside many of their compounds, so one that has been made can seem unstable, most of all where that element is among its competing phases.", "r²SCAN can give a metal moments that are too large, or that the real one lacks, and can choose the wrong order."], "caution": "The crystal's structure or ground state is in some doubt; see the notes after the results.", "structure": {"cell": {"a": 2.809, "c": 10.117}, "sites": [["Co", "1a", 0, 0, 0], ["Pd", "1d", 0.5, 0.5, 0.5], ["Pd", "2h", 0.5, 0.5, 0.1662], ["Cu", "2g", 0, 0, 0.3354]], "relaxed_in": "r²SCAN", "starting_structure": "a calculated one from the Alexandria database"}, "values": {"plasma_frequency_eV": 4.43, "rms_fermi_velocity_1e5_m_per_s": 4.15, "resistivity_times_mean_free_path_1e-16_ohm_m2": 12.3, "lowest_plasma_frequency_eV": 2.79, "highest_plasma_frequency_eV": 5.06, "resistivity_times_mean_free_path_along_best_axis_1e-16_ohm_m2": 9.57, "resistivity_times_mean_free_path_along_worst_axis_1e-16_ohm_m2": 27.9}, "ground_state": {"method": "r²SCAN", "program": "dft", "energy_above_hull_meV_per_atom": 29, "magnetic_order": "antiferromagnetic", "kind_of_order_is_decided_in_this_method": false}, "notes_on_the_results": {"notes": ["The plasma frequency is 5.06 eV in the ab plane and 2.79 along c, with a root mean square of 4.43. On their own k-mesh, these sums have 0.58 states per eV and atom at the Fermi level.", "The resistivity times λ is 9.57 × 10⁻¹⁶ Ω m² in the ab plane and 27.9 along c, with a harmonic mean of 12.3.", "The remaining notes are on the crystal's structure and ground state.", "The magnetic order is undecided, since the lowest states are too close to rank with confidence.", "The search for the ground state has two passes, and its times and messages cover both. That descent is used where it ends clearly lower. The competing phases had no such descent, so a magnetic one may have a lower state too, which would raise the crystal against it.", "The filling of the orbitals can lower the symmetry, and so split sites and k-points that would be equivalent. The space group, polarity and names of k-points here are those of the structure with any slight distortion averaged out."]}, "run_times": {"this_property": ["r²SCAN single point with band energies, 10 runs (12 atoms, 648 k-points, spin-polarised): from 1.8 min (bands at 169 k-points) to 7.6 min (bands at 320 k-points) on 4 vCPUs (Intel Xeon), summing to 32 min.", "BoltzTraP2, band interpolation and Boltzmann transport, 4 runs (12 atoms, 36 bands): from 12 s (77 irreducible k-points) to 38 s (884 irreducible k-points) on 4 vCPUs (AMD EPYC), summing to 80 s.", "Together these used 2.3 vCPU-hours."]}}